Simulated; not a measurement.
{"formula": "V8Mn", "space_group": "I4/mmm", "property": "surface energy and work function", "of": {"face": "(3 1 0)", "terminations": ["3 V, with 3 V at 0.92 Å beneath it as cut", "V2Mn, with 3 V at 0.95 Å beneath it as cut"]}, "method": {"name": "r²SCAN on a slab", "program": "dft"}, "notes": ["The cut breaks 55.7 V–V (2.56 to 3.00 Å) and 16.9 V–Mn (2.52 to 2.97 Å) bonds per nm², for the two new faces together.", "The slab's two sides differ, so its energy and stress are their means, and any pair of numbers is in the order of the terminations.", "The slab is bare and stoichiometric. A learned potential (PET-OMat) chose its cut and starting positions, from which r²SCAN relaxed it, with its middle held.", "The remaining notes are on the crystal's structure and ground state.", "r²SCAN can give a metal moments that are too large, or that the real one lacks, and can choose the wrong order."], "caution": "Some of these results are doubtful; see the notes after them.", "structure": {"cell": {"a": 8.902, "c": 2.936}, "sites": [["V", "8h", 0.3372, 0.3372, 0], ["V", "8i", 0.3337, 0, 0], ["Mn", "2a", 0, 0, 0]], "relaxed_in": "r²SCAN", "starting_structure": "a calculated one from the Alexandria database", "slab": {"atoms": 36, "thickness_A": 11.3, "surface_cell": {"a": 2.94, "b": 14.15, "gamma": 84.0}}}, "values": {"mean_surface_energy_J_per_m2": null, "work_function_eV": null}, "ground_state": {"method": "r²SCAN", "program": "dft", "energy_above_hull_meV_per_atom": 14, "magnetic_order": "ferrimagnetic", "kind_of_order_is_decided_in_this_method": false}, "notes_on_the_results": {"notes": ["The slab, or the cell that it's set against, may not have kept the crystal's state of spins and orbitals. So its figures are unreliable, and none is given as a value.", "The remaining notes are on the crystal's structure and ground state.", "The magnetic order is undecided, since the lowest states are too close to rank with confidence."], "on_the_method": {"known_error": "None applies, since it gives no value."}}, "run_times": {"this_property": ["The learned potential PET-OMat, first guess at the structure, which DFT may not use (9 atoms): 9 s on 4 vCPUs (Intel Xeon).", "The learned potential PET-OMat, screening and relaxations of candidate slabs, 4 runs (at most 96 atoms): from 46 s (1 face) to 1.9 min (11 faces) on 16 vCPUs, summing to 4.9 min.", "r²SCAN relaxation in a fixed cell, 5 runs (spin-polarised, cell with vacuum): from 64 s (18 atoms, 78 k-points, 6 steps) to 27 min (72 atoms, 26 k-points, 10 steps) on 16 vCPUs, summing to 61 min.", "r²SCAN single point, 9 runs (spin-polarised): from 60 s (18 atoms, 171 k-points, cell with vacuum) to 17 min (72 atoms, 38 k-points, cell with vacuum) on 16 vCPUs, summing to 46 min.", "Together these used 30 vCPU-hours.", "These runs were for 5 cuts of its faces together."]}}